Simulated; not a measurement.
{"formula": "AlNb4Te4Se4", "space_group": "F-43m", "property": "Bader charges", "method": {"name": "r²SCAN+rVV10, with Bader's analysis of the density", "program": "our DFT code", "known_error": "In our tests on over 100 crystals, our DFT code's and VASP's mean charges of an element differed by 0.01 e in the median, and by about 0.3 e at most, in perchlorates, where our DFT code's match a calculation with all the electrons."}, "notes": ["Sites are numbered by element in the order of the structure's list, and are given only where an element's atoms differ by 0.05 e or more.", "A range is over the atoms of one site, which the magnetic order or its distortion makes unlike.", "A Bader charge is not an oxidation state: in a salt it's usually smaller, and in an alloy it also counts how the atoms share the space.", "Our own script averages the atoms' charges, and gives any maximum of the density on a bond between two like atoms of a non-metal or metalloid to those atoms.", "The values leave out spin–orbit coupling.", "The remaining notes are on the crystal's structure and ground state.", "r²SCAN+rVV10 can choose the wrong magnetic order, or give one to a crystal that really has none."], "caution": "The crystal's structure or ground state is in some doubt; see the notes after the results.", "values": {"mean_charges_e": {"Al": 2.01, "Nb": 1.32, "Te": -0.99, "Se": -0.83}, "charges_of_unlike_sites_e": {"Nb": {"from": 1.29, "to": 1.43}}, "mean_basin_volumes_Å3": {"Al": 8.0, "Nb": 15.0, "Te": 36.1, "Se": 29.6}}, "structure": {"cell": {"a": 10.976}, "sites": [["Al", "4a", 0, 0, 0], ["Nb", "16e", 0.4024, 0.4024, 0.4024], ["Te", "16e", 0.1353, 0.1353, 0.1353], ["Se", "16e", 0.63, 0.63, 0.63]], "relaxed_in": "r²SCAN+rVV10", "starting_structure": "a calculated one, made by putting other elements into a structure from the Materials Project or the Crystallography Open Database and relaxing it with the learned potential PET-OMat"}, "ground_state": {"method": "r²SCAN+rVV10", "program": "our DFT code", "energy_above_hull_meV_per_atom": 0, "magnetic_order": "ferromagnetic", "kind_of_order_is_decided_in_this_method": false}, "notes_on_the_results": {"notes": ["The remaining notes are on the crystal's structure and ground state.", "The magnetic order is undecided, since the orders that were compared may have ended in different structures or states.", "In its magnetic order, a distortion strains the crystal by up to 1.3% and shifts atoms by up to 0.10 Å, which is averaged out in the structure that is given.", "In r²SCAN+rVV10, a gap as narrow as this crystal's is often half the real one, or less."]}, "run_times": {"this_property": ["Our DFT code, r²SCAN+rVV10 single point with Bader charges (13 atoms, 128 k-points, spin-polarised): 47 s on 16 vCPUs (AMD EPYC)."]}}